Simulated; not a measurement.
{"formula": "CuAu6Zn2", "space_group": "C2/m", "property": "Mössbauer parameters", "of": {"nucleus": "197Au"}, "method": {"name": "r²SCAN", "program": "dft", "known_error": "Those of linear gold(I) were 11 to 38% too small, and those of square-planar gold(III) up to 1.9 mm/s off, most of all where the measured one is near zero."}, "notes": ["Spin–orbit coupling is left out, which can move the gradients at and beside Au. In our tests it moved some heavy elements' by next to nothing, and Bi's in Bi₂Se₃ by over half."], "structure": {"cell": {"a": 8.766, "b": 4.083, "c": 8.447, "beta": 106.21}, "sites": [["Cu", "2a", 0, 0, 0], ["Au", "4i", -0.0006, 0, 0.3134], ["Au", "4i", 0.3329, 0, 0.4393], ["Au", "4i", 0.3438, 0, 0.0912], ["Zn", "4i", 0.3272, 0, 0.7709]], "relaxed_in": "r²SCAN", "starting_structure": "a calculated one from the Alexandria database"}, "values": {"sites": {"Au1": {"isomer_shift_mm_per_s": null, "quadrupole_splitting_mm_per_s": 0.46, "Vzz_1e21_V_per_m2": 4.11, "asymmetry": 0.59, "Vzz_axis": "at 38° to its shortest bond (to Cu)"}, "Au2": {"isomer_shift_mm_per_s": null, "quadrupole_splitting_mm_per_s": -0.78, "Vzz_1e21_V_per_m2": -6.7, "asymmetry": 0.76, "Vzz_axis": "along a"}, "Au3": {"isomer_shift_mm_per_s": null, "quadrupole_splitting_mm_per_s": 1.2, "Vzz_1e21_V_per_m2": 11.1, "asymmetry": 0.34, "Vzz_axis": "at 48° to its shortest bond (to Zn)"}}}, "ground_state": {"method": "r²SCAN", "program": "dft", "energy_above_hull_meV_per_atom": 11, "magnetic_order": "none"}, "notes_on_the_results": {"notes": ["The parameters are for atoms at rest. Velocities are for the γ ray of 77.3 keV. The splitting has the sign of eQVzz, for the ground level's tabulated quadrupole moment Q of +547 mb (Stone, IAEA, INDC(NDS)-0833, 2021). A site's number counts its element's sites in the structure's order.", "At Au1 the isomer shift comes out as +0.67 mm/s.", "At Au2 the isomer shift comes out as +0.42 mm/s.", "At Au3 the isomer shift comes out as +1.09 mm/s.", "By Löwdin's projections in the DFT code, Au1's d orbitals hold 9.78 electrons, and dxy + dx²−y² − (dxz + dyz)/2 − dz² is 0.00, with z along the axis of Vzz; Au2's d orbitals hold 9.78 electrons, and dxy + dx²−y² − (dxz + dyz)/2 − dz² is 0.00, with z along the axis of Vzz; Au3's d orbitals hold 9.77 electrons, and dxy + dx²−y² − (dxz + dyz)/2 − dz² is −0.02, with z along the axis of Vzz. These counts move charge from anions to cations, so they compare only between sites with like neighbours, and to about 0.03 electron. A positive imbalance makes Vzz more positive, but uneven p orbitals, which aren't counted, often outweigh it.", "The isomer shift is against a source in Pt, from the density at the nucleus by a straight line that is fitted to the measured shifts of 12 sites. It misses those by nearly a fifth of their range, so the shift isn't given as a value.", "The remaining notes are on the crystal's structure and ground state.", "Another structure of this formula, one from Alexandria in space group P4_2/mnm, lies 8 meV per atom below the crystal."]}, "run_times": {"this_property": ["r²SCAN single point with electric field gradients (9 atoms, 2,800 k-points): 2.1 min on 16 vCPUs (Intel Xeon).", "r²SCAN single point with electric field gradients on a coarser k-mesh as a check (9 atoms, 1,296 k-points): 1.8 min on 4 vCPUs (Intel Xeon).", "r²SCAN single point (9 atoms, 675 k-points): 19 s on 16 vCPUs (Intel Xeon).", "Together these used 45 vCPU-minutes."]}}